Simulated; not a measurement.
{"formula": "C13H14N2O4", "space_group": "P-1", "property": "relaxed structure and formation energy", "method": {"name": "r²SCAN+rVV10", "program": "dft", "known_error": "On molecular and organic crystals with hydrogen in our tests, none with a Hubbard U, it put 14 formation energies 0.1 eV per atom below their measured enthalpies, and made volumes 5% too small, on average. Its competing phases and elements may have used any of our builds. Put on one zero, their energies agreed within 0.13 meV per atom in nine of ten, but about one magnetic run in fifty ended in another state."}, "notes": ["The hull is built from a list of measured and predicted phases of these elements, in the same method. Most of those were relaxed by a learned potential and then loosely by DFT, which in a few left the potential's cell as it was.", "The formation energy leaves out zero-point energy, which matters with so much hydrogen, and in our tests those of compounds rich in N–H bonds lay 0.06 to 0.19 eV per atom below their measured enthalpies.", "The cohesive energy is relative to free atoms, and not to free molecules.", "An organic compound can lie far above the hull and still keep, since its bonds change only over high barriers.", "The groups are judged by their atoms' distances, and leave out bonds to metals.", "A label such as C1 counts that element's sites, in the structure's order.", "The formation energy is relative to graphite, H₂ molecules, O₂ molecules and N₂ molecules.", "Our list of phases has no other structure of this formula, so none was compared.", "In a crystal of molecules, the gap in r²SCAN+rVV10 was typically 35 to 45% narrower than by G₀W₀ in our tests."], "structure": {"cell": {"a": 5.029, "b": 11.218, "c": 12.182, "alpha": 112.54, "beta": 99.46, "gamma": 96.4}, "sites": [["C", "2i", 0.0318, 0.3323, 0.3884], ["C", "2i", 0.0318, 0.224, 0.4306], ["C", "2i", 0.0575, 0.8273, 0.8846], ["C", "2i", 0.1396, 0.6938, 0.8273], ["C", "2i", 0.1847, 0.2223, 0.8783], ["C", "2i", 0.2079, 0.6691, 0.7023], ["C", "2i", 0.2354, 0.348, 0.971], ["C", "2i", 0.289, 0.1401, 0.5564], ["C", "2i", 0.3505, 0.1315, 0.8821], ["C", "2i", 0.3806, 0.7024, 0.9224], ["C", "2i", 0.4327, 0.8278, 0.0177], ["C", "2i", 0.4437, 0.8148, 0.3503], ["C", "2i", 0.4542, 0.3864, 0.0723], ["H", "2i", 0.0348, 0.3817, 0.186], ["H", "2i", 0.0118, 0.1937, 0.8016], ["H", "2i", 0.1037, 0.4163, 0.9646], ["H", "2i", 0.1143, 0.1216, 0.5939], ["H", "2i", 0.2168, 0.9891, 0.0535], ["H", "2i", 0.2661, 0.5726, 0.6681], ["H", "2i", 0.2884, 0.0511, 0.4771], ["H", "2i", 0.2742, 0.795, 0.3902], ["H", "2i", 0.31, 0.0338, 0.8094], ["H", "2i", 0.3821, 0.743, 0.713], ["H", "2i", 0.4394, 0.5753, 0.4483], ["H", "2i", 0.411, 0.8918, 0.3186], ["H", "2i", 0.4477, 0.7263, 0.2713], ["H", "2i", 0.4929, 0.4844, 0.1449], ["O", "2i", 0.1386, 0.1359, 0.1593], ["O", "2i", 0.1523, 0.8712, 0.6078], ["O", "2i", 0.2575, 0.5216, 0.3994], ["O", "2i", 0.2572, 0.2445, 0.516], ["N", "2i", 0.2402, 0.8993, 0.9922], ["N", "2i", 0.2504, 0.421, 0.4368]], "relaxed_in": "r²SCAN+rVV10", "before_relaxation": {"source": "a measured one from the Crystallography Open Database", "space_group": "P-1", "cell": {"a": 5.094, "b": 11.498, "c": 12.46, "alpha": 113.91, "beta": 99.97, "gamma": 95.83}, "sites": [["C", "2i", 0.0361, 0.333, 0.3861], ["C", "2i", 0.037, 0.2273, 0.4267], ["C", "2i", 0.0586, 0.8276, 0.8859], ["C", "2i", 0.1369, 0.6951, 0.8273], ["C", "2i", 0.1935, 0.2243, 0.8819], ["C", "2i", 0.2033, 0.67, 0.7046], ["C", "2i", 0.2455, 0.3477, 0.9752], ["C", "2i", 0.2917, 0.1479, 0.5517], ["C", "2i", 0.3555, 0.1339, 0.8834], ["C", "2i", 0.3764, 0.7033, 0.9212], ["C", "2i", 0.4298, 0.8266, 0.0171], ["C", "2i", 0.4474, 0.8059, 0.3538], ["C", "2i", 0.4621, 0.3849, 0.0753], ["H", "2i", 0.0146, 0.3744, 0.184], ["H", "2i", 0.0437, 0.2005, 0.8152], ["H", "2i", 0.1331, 0.4075, 0.9712], ["H", "2i", 0.1372, 0.1335, 0.5861], ["H", "2i", 0.2383, 0.9787, 0.0417], ["H", "2i", 0.2649, 0.5862, 0.6725], ["H", "2i", 0.297, 0.0654, 0.4836], ["H", "2i", 0.2969, 0.7896, 0.3885], ["H", "2i", 0.3201, 0.0494, 0.8191], ["H", "2i", 0.3541, 0.7389, 0.7166], ["H", "2i", 0.3987, 0.5727, 0.4335], ["H", "2i", 0.4172, 0.8722, 0.325], ["H", "2i", 0.4573, 0.7256, 0.286], ["H", "2i", 0.4974, 0.4693, 0.1397], ["O", "2i", 0.134, 0.136, 0.1571], ["O", "2i", 0.1444, 0.8649, 0.6109], ["O", "2i", 0.251, 0.5196, 0.3993], ["O", "2i", 0.2622, 0.248, 0.5103], ["N", "2i", 0.2398, 0.8981, 0.9932], ["N", "2i", 0.2513, 0.4207, 0.4361]]}}, "values": {"formation_energy_eV_per_atom": -0.248, "energy_above_hull_meV_per_atom": 232, "cohesive_energy_eV_per_atom": 4.91, "band_gap_eV": 2.72, "gap_is_direct": false, "least_direct_gap_eV": 2.77, "density_g_per_cm3": 1.42, "volume_Å3_per_atom": 9.31, "magnetic_order": "none", "covalent_groups_of_non_metals_per_formula_unit": {"C13H14N2O4": 1}, "dimensions_of_bonding": 0, "is_polar": false, "nearest_neighbours_Å": {"H–O": 0.99, "H–N": 1.03, "C–H": 1.08, "C–O": 1.21, "C–N": 1.28, "C–C": 1.38}, "neighbours": {"C1 and C11": "1 N at 1.28 to 1.39 Å and 2 C at 1.38 to 1.49 Å", "C2": "2 O at 1.21 and 1.34 Å (124° apart) and 1 C at 1.49 Å", "C3": "1 O at 1.23 Å, 1 N at 1.36 Å (O–C–N 126°) and 1 C at 1.53 Å", "C4": "1 H at 1.09 Å and 3 C (1 at 1.50, 1 at 1.53 and 1 at 1.54 Å)", "C5, C7, C9 and C13": "1 H at 1.08 to 1.09 Å and 2 C at 1.38 to 1.40 Å (C–C–C 117 to 121°)", "C6": "2 H at 1.09 Å (108° apart) and 2 C at 1.49 and 1.54 Å (C–C–C 112°)", "C8": "2 H at 1.09 Å (108° apart), 1 O at 1.45 Å and 1 C at 1.50 Å (O–C–C 107°)", "C10": "3 C (1 at 1.38, 1 at 1.40 and 1 at 1.50 Å)", "C12": "3 H at 1.09 Å and 1 C at 1.50 Å", "H1, H2, H3, H4, H6, H7, H8, H9, H10, H12, H13 and H14": "1 C at 1.08 to 1.09 Å", "H5": "1 N at 1.03 Å, facing 1 O at 1.79 Å (N–H···O 174°)", "H11": "1 O at 0.99 Å, facing 1 N at 1.90 Å (O–H···N 142°)", "O1 and O2": "1 C at 1.21 to 1.23 Å", "O3": "1 H at 0.99 Å and 1 N at 1.37 Å", "O4": "2 C at 1.34 and 1.45 Å (117° apart)", "N1": "1 H at 1.03 Å and 2 C at 1.36 and 1.39 Å (C–N–C 112°)", "N2": "1 C at 1.28 Å and 1 O at 1.37 Å (C–N–O 115°)"}, "lowest_mixture_of_other_formulas": [{"formula": "NH3·H2O", "space_group": "Pbca", "share_of_atoms": 0.424, "formation_energy_eV_per_atom": -0.675}, {"formula": "C", "share_of_atoms": 0.394}, {"formula": "H2O", "space_group": "R-3", "share_of_atoms": 0.182, "formation_energy_eV_per_atom": -1.067, "structure_is_from": "the Materials Project"}], "energy_above_that_mixture_meV_per_atom": 232}, "measured": ["Measured at 150 K: a = 5.094 Å, b = 11.498 Å, c = 12.460 Å, α = 113.91°, β = 99.97° and γ = 95.83° (Singh and Roth, Organic letters, 2011; COD 1502132). The relaxed volume is 4.7% smaller. In the measured cell, the relaxed fractional coordinates put every atom but H within 0.13 Å of its measured place, and every H within 0.28 Å. A measured place of H is often rough, above all where it was found with X-rays, which hardly see H and put it too near the atom that it is bonded to."], "notes_on_the_results": {"notes": ["DFT reaches this structure both by itself and after a learned potential has taken the relaxation's first steps. No distortion of lower symmetry was looked for, except any that an order of spins or orbitals brings, so the crystal may be unstable against one.", "The strongest bonds, judged by their lengths, form separate C₁₃H₁₄O₄N₂ groups, and the shortest contact between those is H–O at 1.79 Å. Between atoms other than H it is N–N at 2.73 Å.", "No moments survive from a start with parallel spins.", "The band gap is indirect, from a point near k = (0.3, −0.5, 0.11) to Γ. The least direct gap lies at a point near k = (0.18, −0.54, 0.36). Here k is in the reciprocal axes of the conventional cell."]}, "run_times": {"relaxation_and_ground_state": ["The learned potential PET-MAD, first guess at the structure, which DFT may not use (66 atoms): 35 s on 4 vCPUs (Intel Xeon).", "r²SCAN+rVV10 single point, 2 runs (66 atoms, 16 k-points, spin-polarised): 20 to 22 s each on 16 vCPUs (Intel Xeon).", "r²SCAN+rVV10 relaxation, 4 runs (66 atoms): from 6 s (16 k-points, 2 steps) to 53 s (16 k-points, 13 steps) on 16 vCPUs, summing to 2.4 min.", "r²SCAN+rVV10 single point with band energies, 2 runs (66 atoms, 16 k-points): 18 s (bands at 81 k-points) and 19 s (bands at 31 k-points) on 16 vCPUs.", "Together these used 61 vCPU-minutes."]}}